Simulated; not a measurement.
{"formula": "Mg14MnVO16", "space_group": "Pmmm", "property": "magnetic ground state among collinear orders", "method": {"name": "r²SCAN+U (U = 1.7 eV on Mn and 1 eV on V)", "program": "dft", "known_error": "On oxides and halides with a U in our tests, it told rightly whether a magnet has a net moment or is an antiferromagnet in 158 of 184, missed measured ordered moments by 0.3 μB on average, and gave an order to 10 of 11 that really have none. Its competing phases and elements may have used any of our builds. Put on one zero, their energies agreed within 0.13 meV per atom in nine of ten, but about one magnetic run in fifty ended in another state."}, "notes": ["The moments are spins alone, and a site's is that within a sphere whose radius is about 0.4 of its atom's shortest bond.", "A label such as O5 counts that element's sites, in the structure's order.", "In our tests on oxides, the gap in r²SCAN with a U missed measured ones by 0.5 eV on average, and was about as often too wide as too narrow."], "caution": "Some of these results are doubtful; see the notes after them.", "structure": {"cell": {"a": 4.233, "b": 8.463, "c": 8.469}, "sites": [["Mg", "1a", 0, 0, 0], ["Mg", "1c", 0, 0, 0.5], ["Mg", "2o", 0.5, 0.2479, 0], ["Mg", "2p", 0.5, 0.2491, 0.5], ["Mg", "2s", 0.5, 0, 0.2502], ["Mg", "2t", 0.5, 0.5, 0.2508], ["Mg", "4u", 0, 0.2485, 0.2504], ["Mn", "1e", 0, 0.5, 0], ["V", "1g", 0, 0.5, 0.5], ["O", "1b", 0.5, 0, 0], ["O", "1d", 0.5, 0, 0.5], ["O", "1f", 0.5, 0.5, 0], ["O", "1h", 0.5, 0.5, 0.5], ["O", "2m", 0, 0.2417, 0], ["O", "2n", 0, 0.2448, 0.5], ["O", "2q", 0, 0, 0.2508], ["O", "2r", 0, 0.5, 0.2517], ["O", "4v", 0.5, 0.2507, 0.25]], "relaxed_in": "r²SCAN+U (U = 1.7 eV on Mn and 1 eV on V)", "starting_structure": "a calculated one from the Materials Project"}, "values": {"magnetic_order": "antiferromagnetic", "kind_of_order_is_decided_in_this_method": true, "net_moment_μB_per_formula_unit": 0.0, "site_moments_μB": {"Mn": [4.14, -4.14], "V": [2.17, -2.17], "O5": [0.04, -0.04]}, "list_of_orders": [{"order": "the ground state's order (spins opposed in all of the Mn–Mn pairs at 4.24 Å, all of the V–V pairs at 4.24 Å, all of the Mn–V pairs at 4.24 Å and none of the Mn–Mn pairs at 8.46 Å)", "energy_meV_per_magnetic_atom": -43}, {"order": "spins opposed in all of the Mn–Mn pairs at 4.24 Å, all of the V–V pairs at 4.24 Å, all of the Mn–V pairs at 4.24 Å and all of the Mn–Mn pairs at 8.46 Å", "energy_meV_per_magnetic_atom": -43}, {"order": "spins opposed in all of the Mn–Mn pairs at 4.24 Å, all of the V–V pairs at 4.24 Å, half of the Mn–V pairs at 4.24 Å and none of the Mn–Mn pairs at 8.46 Å", "energy_meV_per_magnetic_atom": -39}, {"order": "Mn opposed to V (spins opposed in none of the Mn–Mn pairs at 4.24 Å, none of the V–V pairs at 4.24 Å, all of the Mn–V pairs at 4.24 Å and none of the Mn–Mn pairs at 8.46 Å)", "energy_meV_per_magnetic_atom": -11.4}, {"order": "parallel spins", "energy_meV_per_magnetic_atom": 0}]}, "ground_state": {"method": "r²SCAN+U", "program": "dft", "energy_above_hull_meV_per_atom": 21}, "notes_on_the_results": {"notes": ["By their coarse meshes of k-points, the list's energies can be several meV off.", "The lowest calculated mixture of competing phases rests on the fitted energy of Mn, with which that metal's compounds are usually off by 0.1 eV for each of its atoms, and seldom by over 0.3. Alloys and other metal-rich compounds of Mn are left out in r²SCAN+U, and one of them might lower the mixture.", "Spins are opposed in all of the Mn–Mn pairs at 4.23 Å and in all of the V–V pairs at 4.23 Å. The spins form alternating (102) layers, 3.0 Å apart. The pairs that O bridges at over 140° are Mn–O–Mn at 4.23 Å (180°), all opposed; V–O–V at 4.23 Å (180°), all opposed; and Mn–O–V at 4.23 Å (180°), all opposed.", "This is the lowest state found from 13 collinear starts. The list's distances and energies, per Mn or V atom, are from rougher runs with fewer k-points, on the structure relaxed from parallel spins. With the two compared states relaxed and with the full k-points, this state lies 44 meV per Mn or V atom below parallel spins. The list leaves out further states, from −38 up."]}}